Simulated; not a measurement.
{"formula": "Na2Al2Te3S", "space_group": "C2", "property": "electric field gradients and quadrupole couplings", "method": {"name": "r²SCAN+rVV10", "program": "dft", "known_error": "In our tests on 74 crystals, 83 quadrupole couplings of various elements lay typically 10% from the measured ones, and within 25% four times in five, though small ones can be far off."}, "notes": ["The gradients are for atoms at rest. Vzz is the tensor's principal value of largest size. A coupling is the size of eQVzz/h, for the isotope's tabulated quadrupole moment Q (Stone, IAEA, INDC(NDS)-0833, 2021). A site's number counts its element's sites in the structure's order.", "Spin–orbit coupling is left out, which can move the gradients at and beside Te. In our tests it moved some heavy elements' by next to nothing, and Bi's in Bi₂Se₃ by over half.", "The remaining notes are on the crystal's structure and ground state.", "The gap in r²SCAN+rVV10 is typically 20 to 30% too narrow, by our tests."], "caution": "Some of these results are doubtful; see the notes after them.", "values": {"sites": {"Na": {"Vzz_1e21_V_per_m2": 0.89, "asymmetry": 0.6, "isotope": "23Na", "quadrupole_coupling_size_MHz": 2.24, "highest_NQR_line_MHz": 1.18}, "Al": {"Vzz_1e21_V_per_m2": 1.32, "asymmetry": 0.61, "Vzz_axis": "at 74° to its shortest bond (to S)", "isotope": "27Al", "quadrupole_coupling_size_MHz": 4.67, "highest_NQR_line_MHz": 1.32}, "Te1": {"Vzz_1e21_V_per_m2": -28.2, "asymmetry": 0.88}, "Te2": {"Vzz_1e21_V_per_m2": 21.9, "asymmetry": 0.85}, "S": {"Vzz_1e21_V_per_m2": -6.68, "asymmetry": 0.98, "isotope": "33S", "quadrupole_coupling_size_MHz": 11.2, "highest_NQR_line_MHz": 6.44}}}, "structure": {"cell": {"a": 11.656, "b": 7.054, "c": 6.856, "beta": 122.37}, "sites": [["Na", "4c", 0.0936, 0, 0.8271], ["Al", "4c", 0.1172, 0.5416, 0.3831], ["Te", "2a", 0, 0.3438, 0], ["Te", "4c", 0.2497, 0.288, 0.7051], ["S", "2b", 0, 0.7107, 0.5]], "relaxed_in": "r²SCAN+rVV10", "starting_structure": "a calculated one from the Open Quantum Materials Database"}, "ground_state": {"method": "r²SCAN+rVV10", "program": "dft", "energy_above_hull_meV_per_atom": 17, "magnetic_order": "none"}, "notes_on_the_results": {"notes": ["By Löwdin's projections, Al's p orbital along the axis of Vzz holds 0.58 electrons, and the two across it 0.61 each on average. These counts move charge from anions to cations, so they compare only between sites with like neighbours, and to about 0.03 electron. In our tests an imbalance of under 0.2 electron followed the gradient poorly.", "Where the asymmetry is near 1, Vzz's sign and axis say little."]}, "run_times": {"this_property": ["r²SCAN+rVV10 single point with electric field gradients (8 atoms, 180 k-points): 26 s on 4 vCPUs (Intel Xeon).", "r²SCAN+rVV10 single point (8 atoms, 180 k-points): 36 s on 4 vCPUs (Intel Xeon).", "Together these used 4.1 vCPU-minutes."]}}